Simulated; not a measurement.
{"subject": "Segregation of Ta in place of Si to the (112)[1-10] symmetric tilt boundary of MoSi2 (C11b)", "series": ["Guests in place of Si at the (112)[1-10] symmetric tilt boundary of MoSi2 (C11b), in which the guest changes", "Ta in place of Si at the grain boundaries of MoSi2 (C11b), in which the boundary changes"], "method": "Plane-wave PAW r²SCAN, at a cutoff of 450 eV, with no spin–orbit coupling, zero-point energy or entropy. The periodic cell has 168 sites and one guest for every 0.82 nm² of the boundary, 9.1 Å from its images. Its size is fixed, and its second boundary, whose atoms are held, is 14.1 Å away. The learned potential PET-MAD proposed forms at the boundary from 36 starts. r²SCAN relaxed 4 of those forms, mostly the likeliest to be lowest. The perfect crystal, in a cell of 81 sites, was searched likewise. Throughout, the perfect crystal included, the guest replaces one Si atom. It may prefer another sort of site, which isn't compared here. A guest beside a vacancy wasn't tried, and a large one may lie lower there. Relaxations ran to 0.015 eV/Å, looser than the program's default, on 5 k-points with a Gaussian smearing of 0.25 eV. Each energy is a single point on 24 k-points, at a smearing of 0.15 eV, with a search for lower electronic states, extrapolated to no smearing. In those the program solves a few k-points and interpolates to the rest, which isn't its default, and the search's trials take a coarser mesh. The other cells' meshes are about as dense. The other methods are such single points on r²SCAN's lowest structures, scaled to their own volume of MoSi2: PBEsol (300 eV, lengths × 0.9978) and RPBE (300 eV, lengths × 1.0101). Neighbours are an element's atoms up to 1.25 times as far as its nearest. A segregation energy is a form's energy less that of the guest's lowest form in the perfect crystal, so a negative one means that the boundary binds it. Whether the guest would dissolve or precipitate isn't tested.", "known_errors": "In our tests on 6 cases in conducting compounds, twice the area moved the lowest segregation energy by 0.03 eV on average (3% of the mean size, and at most 0.05 eV), and the change in the work of separation by 0.02 eV on average (2% of the mean size, and at most 0.03 eV). Harder searches on other potentials found a form over 0.05 eV lower, in the bulk or at the boundary, in 1 of 20 random cases, and on the faces in 1 of 20. The wider cells were of NiAl, RuAl and TiN, the searches were in those, ZrN and TaN, and neither had a silicide or an antisite. In MoSi2 and WSi2 a defect's energy can converge slowly with the cell's size. So a weak binding's sign may differ at a lower coverage. For Si sites at this twin the two cells' errors mostly cancel, so the perfect crystal's usual cell is kept. ", "lab_check": "Too few measurements could be compared to pass or fail our segregation energies in conducting compounds. Against the only one, a loosely measured free energy in NiAl, r²SCAN bound the guest too strongly, by 438% of the measured size.", "clean_boundary": {"method": "r²SCAN", "crystal": "C11b", "disorientation_deg": 60.05, "energy_J_m2": 1.623, "excess_volume_A": 0.39, "work_of_separation_J_m2": 3.45, "roomiest_hole_radius_A": 2.3, "roomiest_hole_radius_in_the_bulk_A": 1.73, "repeat_in_coincidence_cells": 1, "found_by": "A search of 1,605 trials on interatomic potentials, ranked by the learned PET-MAD, varied the grains' slide, the boundary's number of atoms and its repeat, at the crystal's composition. r²SCAN relaxed the lowest candidates, and this is the lowest of those that ended soundly, or the simplest that ties with it."}, "in_the_perfect_crystal": [{"form": "in place of Si", "r²SCAN": {"site_without_the_guest": {"neighbours": "9 Si at a mean 2.88 Å and 5 Mo at a mean 2.60 Å", "Voronoi_volume_A3": 13.4}, "guest_to_neighbours_A": {"Mo": [2.64, 2.67, 2.67, 2.67, 2.67], "Si": [2.65, 2.69, 2.69, 2.69, 2.69, 3.18, 3.18, 3.19, 3.19]}, "guest_Voronoi_volume_A3": 14.2, "largest_move_of_the_host_A": 0.07, "guest_Bader_charge_e": 1.05}}], "at_the_boundary": [{"form": "in place of Si, on the plane", "such_places_per_nm2": 9.78, "r²SCAN": {"site_without_the_guest": {"neighbours": "4 Si at a mean 2.48 Å and 4 Mo at a mean 2.62 Å", "Voronoi_volume_A3": 13.9}, "guest_off_that_site_A": 1.33, "guest_to_neighbours_A": {"Si": [2.6, 2.71, 2.71, 2.71, 2.71], "Mo": [2.76, 2.76, 2.93, 2.93]}, "guest_Voronoi_volume_A3": 17.6, "largest_move_of_the_host_A": 2.22, "guest_Bader_charge_e": 1.09, "segregation_energy_eV": -2.15}}, {"form": "in place of Si, 2.8 Å from the plane", "such_places_per_nm2": 9.78, "r²SCAN": {"site_without_the_guest": {"neighbours": "9 Si at a mean 2.86 Å and 5 Mo at a mean 2.64 Å", "Voronoi_volume_A3": 13.7}, "guest_to_neighbours_A": {"Si": [2.64, 2.64, 2.71, 2.71, 2.83, 2.83, 2.85], "Mo": [2.65, 2.68, 2.68, 2.7, 2.85]}, "guest_Voronoi_volume_A3": 14.4, "largest_move_of_the_host_A": 0.14, "guest_Bader_charge_e": 1.0, "segregation_energy_eV": -0.85}}, {"form": "in place of Si, 1.3 Å from the plane (the roomiest site)", "such_places_per_nm2": 9.78, "r²SCAN": {"site_without_the_guest": {"neighbours": "5 Si at a mean 2.65 Å and 5 Mo at a mean 2.66 Å", "Voronoi_volume_A3": 14.5}, "guest_to_neighbours_A": {"Mo": [2.64, 2.68, 2.7, 2.7, 2.8], "Si": [2.68, 2.7, 2.7, 2.74, 2.76]}, "guest_Voronoi_volume_A3": 15.5, "largest_move_of_the_host_A": 0.12, "guest_Bader_charge_e": 0.93, "segregation_energy_eV": -0.75}}, {"form": "in place of Si, 3.6 Å from the plane (the tightest site)", "such_places_per_nm2": 9.78, "r²SCAN": {"site_without_the_guest": {"neighbours": "5 Si at a mean 2.57 Å and 5 Mo at a mean 2.60 Å", "Voronoi_volume_A3": 13.0}, "guest_to_neighbours_A": {"Si": [2.53, 2.59, 2.66, 2.7, 2.7, 2.98, 2.99], "Mo": [2.54, 2.64, 2.67, 2.67, 2.84]}, "guest_Voronoi_volume_A3": 13.8, "largest_move_of_the_host_A": 0.18, "guest_Bader_charge_e": 1.01, "segregation_energy_eV": -0.26}}], "lowest_form": {"segregation_energy_eV": {"r²SCAN": -2.15, "PBEsol": -2.27, "RPBE": -2.09}, "agreement": "The methods agree on the sign. In r²SCAN, PBEsol and RPBE the boundary binds the guest. They span 0.18 eV, or 8% of the largest."}, "cohesion": {"method": "The cell is parted at the weakest cut that was found for the clean boundary (others may be as weak) by 13 Å of vacuum, with a dipole correction, and relaxed. The change in the work of separation is the guest's energy on the faces less that in its lowest form at the boundary (Rice and Wang's measure), so a positive one strengthens it and a negative one embrittles it. This is ideal brittle parting, with no plasticity, and it matters only as far as the guest gathers there. r²SCAN relaxed 2 of the potential's forms on the faces.", "lab_check": "Too few measurements could be compared to pass or fail our changes to cohesion in conducting compounds. r²SCAN had the right sign for 0 of 2 guests that mechanical tests find to strengthen NiAl's boundaries, or for 2 of 2 with the guest left where the cut finds it. No other compound was checked.", "with_the_guest_in_its_lowest_form_on_or_just_under_either_face": {"form": "in place of Si, 1.7 Å beneath the outermost plane of a face that ends in Si", "r²SCAN": {"site_without_the_guest": {"neighbours": "5 Mo at a mean 2.61 Å and 4 Si at a mean 2.61 Å", "Voronoi_volume_A3": 15.4}, "guest_to_neighbours_A": {"Mo": [2.58, 2.68, 2.72, 2.72, 2.88], "Si": [2.62, 2.62, 2.74, 2.77, 3.16, 3.16]}, "guest_Voronoi_volume_A3": 17.0, "largest_move_of_the_host_A": 0.19, "guest_Bader_charge_e": 1.06, "change_in_work_function_eV": -0.08, "segregation_energy_eV": -1.89}, "change_in_work_of_separation_eV_per_guest": {"r²SCAN": 0.27, "PBEsol": 0.39, "RPBE": 0.34}, "at_this_coverage": {"r²SCAN": {"J_m2": 0.05, "percent_of_the_clean_work": 1.5}}, "agreement": "The methods agree on the sign. In r²SCAN, PBEsol and RPBE it raises the work of separation of the boundary. They span 0.12 eV, or 31% of the largest."}, "with_the_guest_left_where_that_cut_finds_it": {"form": "in place of Si, 0.9 Å beneath the outermost plane of a face that ends in Si, though open to the vacuum", "r²SCAN": {"site_without_the_guest": {"neighbours": "4 Si at a mean 2.50 Å and 4 Mo at a mean 2.61 Å", "Voronoi_volume_A3": 15.6}, "guest_off_that_site_A": 0.69, "guest_to_neighbours_A": {"Si": [2.59, 2.63, 2.64, 2.64, 3.01], "Mo": [2.64, 2.77, 2.77, 3.18]}, "largest_move_of_the_host_A": 0.26, "guest_Bader_charge_e": 0.94, "change_in_work_function_eV": 0.0, "segregation_energy_eV": -1.5}, "change_in_work_of_separation_eV_per_guest": {"r²SCAN": 0.66, "PBEsol": 0.71, "RPBE": 0.67}, "at_this_coverage": {"r²SCAN": {"J_m2": 0.13, "percent_of_the_clean_work": 3.7}}, "agreement": "The methods agree on the sign. In r²SCAN, PBEsol and RPBE it raises the work of this parting, which isn't the easiest. They span 0.05 eV, or 7% of the largest."}}, "structure": {"about": "The lowest form at the boundary, relaxed in r²SCAN, in Å, from the guest outwards. The boundary is normal to z.", "cell": [[9.056, 0.0, 0.0], [4.528, 9.035, 0.0], [0.0, 0.0, 28.2]], "atoms": "Ta 0.00 0.00 0.00; Si 0.00 -2.60 0.00; Si -2.24 0.54 1.42; Si -2.24 0.54 -1.42; Si 2.25 0.54 -1.42; Si 2.25 0.54 1.42; Mo 0.00 1.65 -2.21; Mo 0.00 1.65 2.21; Mo -2.37 -1.73 0.00; Mo 2.37 -1.73 0.00; Si 0.00 -0.61 -3.42; Si 0.00 -0.61 3.42; Mo -2.23 2.81 0.00; Mo 2.23 2.81 0.00; Mo 0.00 -2.93 -2.25; Mo 0.00 -2.93 2.26; Si 2.26 -1.75 -2.77; Si 2.26 -1.75 2.77; Si -2.26 -1.75 2.77; Si -2.26 -1.75 -2.77; Si 0.00 3.83 -1.14; Si 0.00 3.83 1.14; Si -2.27 2.76 -2.77; Si -2.27 2.76 2.77; Si 2.27 2.76 -2.77; Si 2.27 2.76 2.77; Mo -2.26 0.50 4.10; Mo -2.26 0.50 -4.10; Mo 2.26 0.50 -4.10; Mo 2.26 0.50 4.10; Si -4.53 -0.69 1.16; Si -4.53 -0.69 -1.16; Si -2.32 -3.95 1.38; Si -2.32 -3.95 -1.38; Si 2.32 -3.95 1.38; Si 2.32 -3.95 -1.38; Si 0.00 1.60 -4.78; Si 0.00 1.60 4.78; Si 0.00 3.88 -3.57; Si 0.00 3.88 3.57; Mo 4.53 1.62 -2.23; Mo 4.53 1.62 2.23; Si 0.00 -2.90 -4.83; Si 0.00 -2.90 4.83; Si -4.53 -0.64 3.58; Si -4.53 -0.64 -3.58; Mo -4.53 -2.89 2.22; Mo -4.53 -2.89 -2.22; Si 4.53 3.79 -1.13; Si 4.53 3.79 1.13; Mo 0.00 -0.63 -6.08; Mo 0.00 -0.63 6.08; Si -2.26 -1.74 -5.42; Si 2.26 -1.74 -5.42; Si -2.26 -1.74 5.42; Si 2.26 -1.74 5.42; Mo -2.26 -4.01 4.11; Mo -2.26 -4.01 -4.11; Mo 2.26 -4.01 -4.11; Mo 2.26 -4.01 4.11; Si -2.27 2.77 5.42; Si -2.27 2.77 -5.42; Si 2.27 2.77 -5.42; Si 2.27 2.77 5.42; Si 4.53 1.62 -4.76; Si 4.53 1.62 4.76; Si 4.53 3.89 -3.55; Si 4.53 3.89 3.55; Si -2.26 0.48 -6.72; Si -2.26 0.48 6.72; Si 2.27 0.48 -6.72; Si 2.27 0.48 6.72; Si -4.53 -2.90 4.76; Si -4.53 -2.90 -4.76; Mo 0.00 3.88 -6.09; Mo 0.00 3.88 6.09; Si 0.00 1.64 -7.41; Si 0.00 1.64 7.41; Mo -4.53 -0.63 6.10; Mo -4.53 -0.63 -6.10; Si 0.00 -2.88 -7.42; Si 0.00 -2.88 7.42; Si -2.27 -4.03 -6.72; Si 2.27 -4.03 -6.72; Si -2.27 -4.03 6.72; Si 2.27 -4.03 6.72; Mo -2.26 -1.76 -8.02; Mo -2.26 -1.76 8.02; Mo 2.26 -1.76 -8.02; Mo 2.26 -1.76 8.02; Mo 4.53 3.88 -6.10; Mo 4.53 3.88 6.10; Si 0.00 -0.64 -8.69; Si 0.00 -0.64 8.69; Mo -2.26 2.76 -8.02; Mo -2.26 2.76 8.02; Mo 2.26 2.76 -8.02; Mo 2.26 2.76 8.02; Si 4.53 1.63 -7.41; Si 4.53 1.63 7.41; Si -4.53 -2.88 7.41; Si -4.53 -2.88 -7.41; Si 0.00 3.87 -8.70; Si 0.00 3.87 8.70; Si -2.26 0.50 -9.36; Si -2.26 0.50 9.36; Si 2.26 0.50 -9.36; Si 2.26 0.50 9.36; Si -4.53 -0.65 -8.70; Si -4.53 -0.65 8.70; Mo 0.00 1.62 -10.01; Mo 0.00 1.62 10.01; Mo 0.00 -2.90 -10.02; Mo 0.00 -2.90 10.02; Si -2.26 -4.02 -9.37; Si -2.26 -4.02 9.37; Si 2.27 -4.02 -9.37; Si 2.27 -4.02 9.37; Si 4.53 3.87 -8.70; Si 4.53 3.87 8.70; Si -2.26 -1.76 -10.55; Si -2.26 -1.76 10.55; Si 2.26 -1.76 -10.55; Si 2.27 -1.76 10.55; Mo 4.53 1.62 -10.02; Mo 4.53 1.62 10.02; Si -2.26 2.76 -10.55; Si -2.26 2.76 10.55; Si 2.27 2.76 -10.55; Si 2.27 2.76 10.55; Mo -4.53 -2.90 -10.01; Mo -4.53 -2.90 10.01; Si 0.00 -0.64 -11.36; Si 0.00 -0.64 11.36; Si 0.00 3.88 -11.36; Si 0.00 3.88 11.36; Mo -2.26 0.49 -11.90; Mo -2.26 0.49 11.90; Mo 2.27 0.49 -11.90; Mo 2.27 0.49 11.90; Si -4.53 -0.64 11.36; Si -4.53 -0.64 -11.36; Mo -2.26 -4.02 -11.90; Mo -2.26 -4.02 11.90; Mo 2.27 -4.02 -11.90; Mo 2.27 -4.02 11.90; Si 4.53 3.88 -11.36; Si 4.53 3.88 11.36; Si 0.00 1.54 -12.76; Si 0.00 1.54 12.76; Si 0.00 -2.98 -12.76; Si 0.00 -2.98 12.76; Si -2.26 -1.70 -12.97; Si -2.26 -1.70 12.97; Si 2.27 -1.70 -12.97; Si 2.27 -1.70 12.97; Si -2.26 2.82 -12.97; Si -2.26 2.82 12.97; Si 2.27 2.82 -12.97; Si 2.27 2.82 12.97; Si 4.53 1.54 -12.76; Si 4.53 1.54 12.76; Si -4.53 -2.98 -12.76; Si -4.53 -2.98 12.76; Mo 0.00 -0.68 -14.10; Mo 0.00 3.83 -14.10; Mo -4.53 -0.68 -14.10; Mo 4.53 3.83 -14.10"}, "run_times": ["relaxations with the learned potential PET-MAD, which propose the guest's sites, 3 runs (81 to 168 atoms): 47 to 275 s each on 16 vCPUs (AMD EPYC).", "r²SCAN relaxation, 12 runs (81 to 168 atoms): 65 to 879 s each on 8 vCPUs (AMD EPYC, Intel Xeon).", "r²SCAN single point, with a search for lower electronic states, in the DFT code, 2 runs (81 atoms): 302 to 338 s each on 8 vCPUs (AMD EPYC).", "PBEsol stresses of the perfect crystal, for its lattice, in the DFT code (3 atoms): 20 s on 16 vCPUs (AMD EPYC).", "PBEsol single point, with a search for lower electronic states, in the DFT code, 2 runs (81 atoms): 105 to 132 s each on 8 vCPUs (AMD EPYC).", "RPBE stresses of the perfect crystal, for its lattice, in the DFT code (3 atoms): 19 s on 16 vCPUs (AMD EPYC).", "RPBE single point, with a search for lower electronic states, in the DFT code, 2 runs (81 atoms): 111 to 151 s each on 8 vCPUs (AMD EPYC).", "r²SCAN single point, with a search for lower electronic states, in the DFT code, 5 runs (168 atoms): 40 to 72 s each on one H200.", "r²SCAN single point, with a search for lower electronic states, in the DFT code, 3 runs (168 atoms): 53 to 69 s each on one H100.", "PBEsol single point, with a search for lower electronic states, in the DFT code, 3 runs (168 atoms): 224 to 542 s each on 16 vCPUs (AMD EPYC).", "PBEsol single point, with a search for lower electronic states, in the DFT code, 2 runs (168 atoms): 30 to 33 s each on one H200.", "RPBE single point, with a search for lower electronic states, in the DFT code, 3 runs (168 atoms): 356 to 838 s each on 16 vCPUs (AMD EPYC, Intel Xeon).", "RPBE single point, with a search for lower electronic states, in the DFT code (168 atoms): 23 s on one H100.", "RPBE single point, with a search for lower electronic states, in the DFT code (168 atoms): 24 s on one H200."]}